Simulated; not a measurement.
{"material": "amorphous Si₃N₄", "defect": "Rh in place of Si", "method": "These results are calculated by density functional theory, in the hybrid HSE06 unless a key names another functional. The film is modelled by 6 periodic cells, with no surface, which were chosen from 32 for a low energy, a wide gap and few dangling bonds. First learned NEP potentials quenched them from the melt at about 20 K/ps and a chosen density, with springs against gas molecules, and the learned PET-MAD-S 1.6 annealed those. r²SCAN then aged each by keeping whichever of over 100 local disturbances lowered it, and r²SCAN+rVV10 relaxed it to zero stress. Plain r²SCAN then relaxed its atoms once more. Each site is a random Si atom of a cell. The film only relaxes about the defect, and isn't melted or annealed with it, so an impurity that was there during growth may be bonded otherwise. Our plane-wave PAW DFT code relaxed each charge at fixed volume and spin, first in r²SCAN (500 eV) from distorted starts and from the neighbouring charges' structures, and then in HSE06 (450 eV) from the best of those, at Γ. Spin–orbit coupling and zero-point motion are left out. Charged cells have Kumagai and Oba's correction, and vertical levels that of Gake et al., both in our own code, with the film's dielectric constants from perturbation theory in r²SCAN, at Γ in one to three of its cells.", "known_error": "In our tests, mostly on vacancies, H and main-group guests in oxides and nitrides, a site's thermodynamic level in HSE06 moved by 0.05 eV in VASP at the same structures (root mean square), by 0.2 in a cell four times as large, and by 0.2 with 60% more starts, which moved a mean of six sites by 0.1. Most hardly moved, and a few by 1 eV or more. Those starts moved HSE06's vertical levels by 0.4 eV, and formation energies in both HSE06 and r²SCAN by 0.2, apart from two sites in Si₃N₄. Where we compared them, HSE06's gaps of such cells lay from about 1.5 eV under measured ones (SiO₂ and AlN) to about 1 over (Nb₂O₅), so whether a level near an edge is in a real film's gap isn't settled.", "check_against_measurements": "We found no measured level of an identified defect in an amorphous nitride. In HSE06, eleven vertical levels in amorphous oxides were 0.9 eV from measured absorption, photoemission and detrapping energies (root mean square), which misses our bar of 0.6, though an absorption also has the attraction that these leave out. The error in a change was 1.2 eV, against 2.1 for predicting none. HSE06's thermodynamic levels in two silicate glasses failed against redox potentials in melts: under 80% of pairs were in order, and changes were worse than predicting none. A melt compensates each charge and these cells don't, and the errors follow the defect's charge, by about 1 eV for each unit.", "definitions": "A level is the Fermi level at which two relaxed charges are equal in energy, whatever barrier lies between them. A vertical level keeps the atoms of its first charge, and has no attraction between electron and hole. Each method's edges are its own highest filled and lowest empty levels of the same cell with nothing added. They can be tail states, and they and the film's own traps can lie on the miscoordinated atoms that a fast quench leaves. U is the level at which a charge gains an electron less that at which it loses one. It is given only at sites where every carrier is on or beside the defect, and the spin on the Rh changes in both steps with no bond between anions made or broken, so its mean needn't be the difference of the mean levels. A carrier counts as spread if under about half of it lies in a sphere of 15 atoms' volume. So small a cell can't hold a shallow, hydrogen-like state. A state with no unpaired electron is spin-restricted. Each method has its own state of each charge, which is the lowest that it found, except that one with a spread carrier has to be 0.7 eV lower to count, and one with a carrier trapped elsewhere 0.5 eV. Charges that weren't tried can be lower, as the film itself can trap further carriers. A bond is any contact within 0.45 Å of the covalent radii's sum that no third atom bridges at over 80°. Formation energies have the Fermi level at the method's own valence edge, and exchange atoms with fcc Rh and Si. They leave out what the glass itself gained, where undoing the defect shows a gain. If the Rh held all the change, its formal valence would be the charge plus 4. An atom's spin or share is that in its Voronoi cell.", "charges_tried": ["+1", "0", "−1", "−2", "−3"], "site": "6 of 6", "place_angstrom": [7.69, 8.43, 1.91], "bonds_of_the_Si_that_was_there_in_r2scan": "N at 1.68, N at 1.75, N at 1.75, N at 1.76 Å", "the_host_cells_atoms_by_number_of_bonds_in_r2scan": {"N": {"2": 1, "3": 60, "4": 3}, "Si": {"4": 46, "5": 2}}, "structure_before_relaxing_made_from_the_r2scan_host": {"lattice_angstrom": [[10.866, -0.088, 0.295], [-0.088, 10.494, 0.04], [0.295, 0.04, 10.724]], "positions_angstrom": {"N1": [0.56, 8.47, 8.02], "N2": [6.77, 1.31, 4.65], "N3": [5.46, 4.02, 6.15], "N4": [11.08, 0.32, 6.67], "N5": [6.6, 5.44, 7.87], "N6": [0.58, 2.93, 6.94], "N7": [1.44, 10.17, 0.39], "N8": [7.88, 6.0, 10.3], "N9": [8.5, 2.17, 2.71], "N10": [9.16, 0.1, 4.57], "N11": [7.4, 5.54, 5.11], "N12": [8.8, 4.0, 6.97], "N13": [10.14, 1.67, 0.5], "N14": [2.56, 9.46, 6.2], "N15": [0.53, 8.18, 5.36], "N16": [10.78, 8.97, 2.85], "N17": [2.85, 3.93, 5.92], "N18": [7.27, 5.29, 2.46], "N19": [3.77, 9.6, 8.88], "N20": [6.74, 8.08, 8.52], "N21": [9.9, 2.83, 4.82], "N22": [2.49, 5.02, 10.79], "N23": [3.82, 8.86, 0.98], "N24": [2.73, 0.16, 2.77], "N25": [8.17, 10.1, 2.03], "N26": [4.64, 6.51, 2.17], "N27": [5.17, 9.72, 3.69], "N28": [9.37, 2.07, 8.68], "N29": [5.74, 4.02, 1.01], "N30": [5.74, 1.39, 2.04], "N31": [5.2, 10.49, 7.02], "N32": [3.22, 2.82, 1.86], "N33": [2.08, 2.42, 10.16], "N34": [2.97, 1.57, 7.5], "N35": [4.16, 4.04, 8.75], "N36": [0.48, 3.46, 2.01], "N37": [10.99, 0.88, 2.86], "N38": [0.36, 0.39, 8.91], "N39": [8.87, 3.8, 0.54], "N40": [10.94, 6.4, 10.22], "N41": [3.0, 8.14, 3.52], "N42": [2.31, 6.0, 8.01], "N43": [2.71, 6.46, 5.18], "N44": [4.73, 4.79, 3.91], "N45": [5.19, 7.09, 4.96], "N46": [8.89, 6.88, 6.83], "N47": [2.33, 7.55, 10.11], "N48": [9.02, 7.32, 1.6], "N49": [9.65, 6.61, 4.09], "N50": [7.03, 9.1, 5.88], "N51": [7.68, 1.71, 10.8], "N52": [6.64, 2.66, 8.36], "N53": [9.05, 9.47, 7.54], "N54": [0.88, 6.53, 1.98], "N55": [0.31, 5.39, 5.89], "N56": [9.08, 8.6, 9.98], "N57": [6.46, 8.27, 0.68], "N58": [6.57, 10.36, 9.38], "N59": [4.82, 1.87, 10.21], "N60": [4.96, 6.52, 9.99], "N61": [7.26, 7.85, 3.43], "N62": [4.25, 1.96, 4.33], "N63": [1.7, 2.18, 4.42], "N64": [8.2, 1.24, 6.52], "Si65": [0.89, 9.34, 6.56], "Si66": [2.95, 9.13, 10.43], "Si67": [10.32, 6.74, 5.67], "Si68": [1.88, 3.47, 0.88], "Si69": [6.73, 0.32, 6.06], "Si70": [2.07, 5.41, 6.33], "Si71": [3.76, 9.37, 2.68], "Si72": [5.75, 5.49, 5.22], "Si73": [10.85, 1.45, 8.01], "Si74": [4.27, 3.53, 5.05], "Si75": [6.41, 1.53, 9.67], "Si76": [9.79, 2.87, 1.7], "Si77": [5.62, 3.99, 7.84], "Si78": [1.17, 6.35, 0.41], "Si79": [3.48, 2.45, 9.13], "Si80": [1.11, 10.22, 2.11], "Si81": [9.62, 10.22, 3.07], "Si82": [3.46, 5.54, 9.41], "Si83": [9.39, 6.96, 10.65], "Si84": [1.24, 7.14, 8.8], "Si85": [5.44, 9.52, 8.44], "Si86": [6.53, 6.42, 9.26], "Si87": [8.01, 6.3, 3.68], "Si88": [8.48, 1.75, 4.43], "Si89": [5.54, 5.07, 2.37], "Si90": [2.92, 1.78, 3.28], "Si91": [7.44, 4.7, 0.83], "Si92": [6.12, 8.46, 4.52], "Si93": [4.84, 7.47, 0.77], "Si94": [11.19, 2.34, 3.77], "Si95": [7.95, 5.44, 6.74], "Si96": [9.18, 2.37, 10.31], "Si97": [10.43, 7.3, 2.68], "Si98": [4.79, 2.54, 1.08], "Si99": [10.35, 3.78, 6.24], "Si100": [3.87, 6.66, 3.83], "Si101": [8.17, 2.56, 7.61], "Si102": [7.41, 8.99, 9.97], "Si103": [7.93, 8.29, 7.11], "Si104": [7.45, 1.14, 1.7], "Si105": [10.16, 9.35, 8.9], "Si106": [2.25, 8.09, 5.03], "Si107": [3.48, 10.44, 7.3], "Si108": [5.49, 0.96, 3.66], "Si109": [2.04, 2.47, 6.17], "Si110": [0.99, 1.05, 10.33], "Si111": [9.46, 0.06, 6.2], "Rh112": [7.69, 8.43, 1.91]}}, "gap_in_hse06_ev": 3.91, "gap_in_r2scan_ev": 3.02, "levels": [{"charges": "+1/0", "above_valence_edge_in_hse06_ev": 0.65, "below_conduction_edge_in_hse06_ev": 3.26, "above_valence_edge_in_r2scan_ev": 0.29}, {"charges": "0/−1", "above_valence_edge_in_hse06_ev": 1.34, "below_conduction_edge_in_hse06_ev": 2.57, "above_valence_edge_in_r2scan_ev": 0.6}, {"charges": "−1/−2", "above_valence_edge_in_hse06_ev": 1.08, "below_conduction_edge_in_hse06_ev": 2.83, "above_valence_edge_in_r2scan_ev": 0.63}, {"charges": "−2/−3", "above_valence_edge_in_hse06_ev": 2.0, "below_conduction_edge_in_hse06_ev": 1.92, "above_valence_edge_in_r2scan_ev": 1.54}, {"charges": "0/−2", "above_valence_edge_in_hse06_ev": 1.21, "below_conduction_edge_in_hse06_ev": 2.7, "above_valence_edge_in_r2scan_ev": 0.61}], "vertical_levels": [{"from_charge": "+1", "to_charge": "0", "above_valence_edge_in_hse06_ev": 1.31, "below_conduction_edge_in_hse06_ev": 2.6}, {"from_charge": "0", "to_charge": "+1", "above_valence_edge_in_hse06_ev": 0.03, "below_conduction_edge_in_hse06_ev": 3.88}, {"from_charge": "0", "to_charge": "−1", "above_valence_edge_in_hse06_ev": 2.36, "below_conduction_edge_in_hse06_ev": 1.56}, {"from_charge": "−1", "to_charge": "0", "above_valence_edge_in_hse06_ev": 0.48, "below_conduction_edge_in_hse06_ev": 3.43}, {"from_charge": "−1", "to_charge": "−2", "above_valence_edge_in_hse06_ev": 3.15, "below_conduction_edge_in_hse06_ev": 0.76}, {"from_charge": "−2", "to_charge": "−1", "above_valence_edge_in_hse06_ev": 0.46, "below_conduction_edge_in_hse06_ev": 3.45}, {"from_charge": "−2", "to_charge": "−3", "above_valence_edge_in_hse06_ev": 2.8, "below_conduction_edge_in_hse06_ev": 1.11}, {"from_charge": "−3", "to_charge": "−2", "above_valence_edge_in_hse06_ev": 1.33, "below_conduction_edge_in_hse06_ev": 2.58}], "u_by_charge_in_hse06_ev": {"0": 0.69, "−1": -0.26, "−2": 0.91}, "states_in_hse06": [{"charge": "+1", "unpaired_electrons": 0, "carriers": "on or beside the defect", "lowest_of_the_charges_tried_at_fermi_levels": "below 0.65 eV", "formation_energy_in_r2scan_ev": 6.51, "correction_included_in_hse06_ev": 0.36, "bonds_of_the_added_Rh": "N at 1.79, N at 1.86, N at 1.90, N at 1.98 Å", "other_minima": [{"uncorrected_energy_over_this_in_hse06_ev": 0.29, "unpaired_electrons": 2, "carriers": "some trapped elsewhere in the film"}, {"uncorrected_energy_over_this_in_hse06_ev": 0.77, "unpaired_electrons": 2}, {"uncorrected_energy_over_this_in_hse06_ev": 0.94, "unpaired_electrons": 4, "carriers": "some trapped elsewhere in the film"}, {"uncorrected_energy_over_this_in_hse06_ev": 1.24, "unpaired_electrons": 4, "carriers": "some away from the defect"}], "unpaired_electrons_tried_in_either_method": [0, 2, 4], "starts": {"HSE06": 9, "r²SCAN": 19}, "largest_force_ev_per_angstrom": 0.009, "relaxed_positions_of_atoms_that_moved_over_0.15_angstrom": {"N25": [8.24, 10.27, 2.07], "N57": [6.34, 8.19, 0.49], "Rh112": [7.57, 8.54, 1.9]}}, {"charge": "0", "unpaired_electrons": 1, "carriers": "on or beside the defect", "lowest_of_the_charges_tried_at_fermi_levels": "above 0.65 eV and below 1.21 eV", "formation_energy_in_r2scan_ev": 6.8, "bonds_of_the_added_Rh": "N at 1.80, N at 1.90, N at 2.00, N at 2.04 Å", "atoms_with_most_spin": [{"atom": "Rh112", "spin": 0.57}, {"atom": "N57", "spin": 0.12, "from_the_added_atom_angstrom": 2.0, "bonds": "Si at 1.67, Si at 1.74, Rh at 2.00 Å"}], "other_minima": [{"uncorrected_energy_over_this_in_hse06_ev": 0.55, "unpaired_electrons": 3}], "unpaired_electrons_tried_in_either_method": [1, 3, 5], "starts": {"HSE06": 3, "r²SCAN": 22}, "largest_force_ev_per_angstrom": 0.029, "relaxed_positions_of_atoms_that_moved_over_0.15_angstrom": {"N25": [8.22, 10.3, 2.01], "N48": [9.04, 7.12, 1.7], "N57": [6.27, 8.23, 0.44], "N61": [7.37, 7.79, 3.57]}}, {"charge": "−1", "unpaired_electrons": 2, "carriers": "on or beside the defect", "formation_energy_in_r2scan_ev": 7.4, "correction_included_in_hse06_ev": 0.05, "bonds_of_the_added_Rh": "N at 1.91, N at 1.97, N at 2.03, N at 2.14, N at 2.43 Å", "atoms_with_most_spin": [{"atom": "Rh112", "spin": 1.25}, {"atom": "N57", "spin": 0.18, "from_the_added_atom_angstrom": 2.1, "bonds": "Si at 1.66, Si at 1.70, Rh at 2.14 Å"}, {"atom": "N48", "spin": 0.14, "from_the_added_atom_angstrom": 2.0, "bonds": "Si at 1.71, Si at 1.76, Rh at 2.03, Si at 2.24 Å"}, {"atom": "N25", "spin": 0.13, "from_the_added_atom_angstrom": 2.0, "bonds": "Si at 1.69, Si at 1.72, Rh at 1.97 Å"}], "other_minima": [{"uncorrected_energy_over_this_in_hse06_ev": 0.1, "unpaired_electrons": 2}, {"uncorrected_energy_over_this_in_hse06_ev": 0.16, "unpaired_electrons": 0}], "unpaired_electrons_tried_in_either_method": [0, 2, 4], "starts": {"HSE06": 3, "r²SCAN": 21}, "largest_force_ev_per_angstrom": 0.034, "relaxed_positions_of_atoms_that_moved_over_0.15_angstrom": {"N9": [8.49, 2.31, 2.76], "N25": [8.2, 10.35, 2.09], "N48": [9.13, 6.9, 1.66], "N54": [1.02, 6.56, 1.99], "N57": [6.24, 7.98, 0.31], "N60": [4.84, 6.44, 9.91], "Si83": [9.39, 6.79, 10.67], "Si93": [4.68, 7.39, 0.68], "Rh112": [7.85, 8.47, 1.64]}}, {"charge": "−2", "unpaired_electrons": 1, "carriers": "on or beside the defect", "lowest_of_the_charges_tried_at_fermi_levels": "above 1.21 eV and below 2.00 eV", "formation_energy_in_r2scan_ev": 8.03, "correction_included_in_hse06_ev": 0.37, "bonds_of_the_added_Rh": "N at 1.90, N at 1.92, N at 1.96, Si at 2.31, N at 2.47 Å", "atoms_with_most_spin": [{"atom": "Rh112", "spin": 0.6}, {"atom": "N25", "spin": 0.2, "from_the_added_atom_angstrom": 1.9, "bonds": "Si at 1.68, Si at 1.72, Rh at 1.90 Å"}, {"atom": "N48", "spin": 0.13, "from_the_added_atom_angstrom": 2.0, "bonds": "Si at 1.74, Si at 1.74, Rh at 1.96 Å"}], "other_minima": [{"uncorrected_energy_over_this_in_hse06_ev": 0.94, "unpaired_electrons": 1}], "unpaired_electrons_tried_in_either_method": [1, 3], "starts": {"HSE06": 2, "r²SCAN": 20}, "largest_force_ev_per_angstrom": 0.012, "relaxed_positions_of_atoms_that_moved_over_0.15_angstrom": {"N3": [5.45, 4.18, 6.16], "N5": [6.67, 5.47, 8.01], "N16": [11.13, 8.81, 3.01], "N20": [6.53, 8.03, 8.19], "N25": [7.38, 10.23, 1.31], "N30": [5.66, 1.61, 2.06], "N45": [5.27, 7.18, 4.86], "N48": [9.33, 7.03, 1.72], "N49": [9.77, 6.55, 4.16], "N51": [7.56, 2.07, 10.7], "N52": [6.58, 2.65, 8.21], "N54": [1.13, 6.36, 2.04], "N56": [9.06, 8.65, 10.23], "N57": [6.15, 7.96, 0.07], "N60": [4.8, 6.42, 9.93], "N61": [7.43, 7.91, 3.43], "Si81": [9.83, 9.91, 3.22], "Si86": [6.51, 6.7, 9.4], "Si92": [6.23, 8.54, 4.43], "Si93": [4.67, 7.41, 0.66], "Si97": [10.69, 7.13, 2.8], "Si98": [4.75, 2.69, 1.04], "Si102": [7.38, 9.37, 10.59], "Si104": [7.28, 1.37, 1.56], "Rh112": [8.34, 8.7, 1.94]}}, {"charge": "−3", "unpaired_electrons": 0, "carriers": "on or beside the defect", "lowest_of_the_charges_tried_at_fermi_levels": "above 2.00 eV", "formation_energy_in_r2scan_ev": 9.58, "correction_included_in_hse06_ev": 1.15, "bonds_of_the_added_Rh": "N at 1.94, N at 1.97, N at 2.05, Si at 2.23, N at 2.39 Å", "unpaired_electrons_tried_in_either_method": [0, 2, 4], "starts": {"HSE06": 1, "r²SCAN": 19}, "largest_force_ev_per_angstrom": 0.03, "relaxed_positions_of_atoms_that_moved_over_0.15_angstrom": {"N3": [5.46, 4.19, 6.14], "N5": [6.68, 5.46, 8.0], "N15": [0.59, 8.14, 5.5], "N16": [11.15, 8.81, 3.01], "N20": [6.52, 8.02, 8.17], "N25": [7.31, 10.24, 1.32], "N29": [5.68, 4.15, 0.96], "N30": [5.64, 1.66, 2.09], "N41": [3.06, 8.23, 3.63], "N45": [5.3, 7.17, 4.84], "N48": [9.27, 6.86, 1.84], "N49": [9.8, 6.55, 4.19], "N51": [7.54, 2.09, 10.7], "N52": [6.57, 2.64, 8.21], "N54": [1.17, 6.38, 2.06], "N56": [9.07, 8.65, 10.28], "N57": [6.14, 7.97, 0.03], "N60": [4.8, 6.42, 9.92], "N61": [7.46, 7.93, 3.4], "Si72": [5.85, 5.58, 5.13], "Si81": [9.81, 9.91, 3.19], "Si83": [9.4, 6.88, 10.82], "Si85": [5.57, 9.46, 8.49], "Si86": [6.51, 6.7, 9.4], "Si87": [8.19, 6.38, 3.5], "Si92": [6.28, 8.53, 4.4], "Si93": [4.67, 7.41, 0.65], "Si97": [10.71, 7.12, 2.83], "Si98": [4.73, 2.69, 1.04], "Si102": [7.38, 9.4, 10.64], "Si104": [7.26, 1.36, 1.56], "Si105": [10.06, 9.31, 9.03], "Rh112": [8.42, 8.72, 1.91]}}]}